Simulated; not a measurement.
{"formula": "CaMgSi2O6", "space_group": "C2/c", "property": "band gap", "method": {"name": "HSE06, without phonons or spin–orbit coupling, but for the values that name the coupling", "program": "dft"}, "notes": ["The remaining notes are on the crystal's structure and ground state.", "A crystal with this formula and space group has been made, but this one began from another, predicted structure, and needn't have the same arrangement of atoms."], "caution": "The crystal's structure or ground state is in some doubt; see the notes after the results.", "values": {"band_gap_eV": 6.5, "gap_type": "direct", "valence_top_at": "Γ", "conduction_bottom_at": "Γ", "least_direct_gap_eV": 6.5, "band_gap_with_spin_orbit_eV": 6.5}, "structure": {"cell": {"a": 10.012, "b": 9.7, "c": 5.506, "beta": 110.85}, "sites": [["Ca", "4e", 0, 0.107, 0.25], ["Mg", "4e", 0, 0.7601, 0.25], ["Si", "8f", 0.1996, 0.417, 0.1986], ["O", "8f", 0.1142, 0.2751, 0.1115], ["O", "8f", 0.1272, 0.096, 0.6861], ["O", "8f", 0.1547, 0.4883, 0.4313]], "relaxed_in": "r²SCAN", "starting_structure": "a calculated one from the Open Quantum Materials Database"}, "ground_state": {"method": "r²SCAN", "program": "dft", "energy_above_hull_meV_per_atom": 80, "band_gap_eV": 5.37, "magnetic_order": "none"}, "notes_on_the_results": {"notes": ["Spin–orbit coupling doesn't change the gap in r²SCAN on this structure, and so is taken not to change HSE06's.", "The remaining notes are on the crystal's structure and ground state.", "The crystal's relaxation moved far from the starting structure.", "The crystal lies 80 meV per atom above another structure of this formula, a measured one (COD 1000007) in space group C2/c too but with its atoms arranged differently."], "on_the_method": {"known_error": "In our tests on 19 crystals other than halides to which it gave over 6 eV, HSE06 missed the measured gap, mostly an edge of absorption, by 0.65 eV on average, and was usually too narrow."}}, "run_times": {"this_property": ["HSE06 single point with band energies (20 atoms, 24 k-points, bands at 4 k-points): 16 s on 16 vCPUs (AMD EPYC).", "r²SCAN+SOC single point with band energies (20 atoms, 36 k-points, with a search for the band edges over many further k-points): 11 s on 16 vCPUs (AMD EPYC).", "Together these used 7.2 vCPU-minutes.", "Of these, the runs added for a study of the band edges with spin–orbit coupling (methods run: r²SCAN+SOC) used 2.9 vCPU-minutes.", "A calculation may also rest on runs that weren't added for it."]}}